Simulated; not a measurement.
{"formula": "RbTlCuI3", "space_group": "Cmcm", "property": "orbital make-up of the electronic states", "method": {"name": "r²SCAN+rVV10, with Löwdin's projections of the states", "program": "our DFT code", "known_error": "In our tests on 61 crystals, our DFT code and VASP agreed within 0.05 eV on a centre and 1 point on a share nine times in ten, but another choice of orbitals often changes a share by 10 to 60% of itself, and typically moves a centre by 0.1 eV, or by 0.3 for an early metal's d and 0.7 for a metal's p."}, "notes": ["Our DFT code projects the states on free atoms' orbitals, made orthogonal by Löwdin's method, and our own script averages over energy, so counts and shares are approximate.", "A shell's centre is the mean energy of the middle 80% of its filled states, over all its element's atoms, and its marks are the means around their 10% and 90% points. Its count includes its share of the bonds, so a formally empty shell has one too.", "Energies are from the valence-band top, and states are counted down to −12 eV, or −17 for Rb 4p, Tl 6s, Tl 6p and I 5p. A shell may have gaps between its marks, so its centre is a mean and needn't be a level. Weight in a distant band can pull a mark far out, and the centre too.", "The shares of the highest filled and the lowest empty state are means over any states that are degenerate with them. Those within 0.3 eV can differ, since a flatter band nearby can outweigh that state.", "The rest of the states lies in shells that aren't named, such as most elements' outer s, or in no orbital, as between the atoms. Most metals' empty p shells aren't projected on, so their neighbours' counts and shares take in part of that weight.", "These states are calculated without spin–orbit coupling, which would split I 5p, Rb 4p and Tl 6p.", "The remaining notes are on the crystal's structure and ground state.", "r²SCAN binds monovalent Cu in halides too weakly against divalent Cu and the metal, by 0.3 to 0.5 eV for each Cu atom in our tests against measurement. So it makes the real CuCl, CuBr and CuI unstable, and halides with less Cu too stable.", "r²SCAN+rVV10 puts Cu's and Ag's filled d levels too high, so such a compound's gap is typically 1 to 2 eV too narrow, and can close.", "With spin–orbit coupling a gap in r²SCAN+rVV10 is usually too narrow, so it needn't be nearer the real one than the gap without."], "structure": {"cell": {"a": 4.575, "b": 15.067, "c": 13.304}, "sites": [["Rb", "4c", 0, 0.2676, 0.25], ["Tl", "4a", 0, 0, 0], ["Cu", "4c", 0, 0.5575, 0.25], ["I", "4c", 0, 0.957, 0.25], ["I", "8f", 0, 0.3476, 0.586]], "relaxed_in": "r²SCAN+rVV10", "starting_structure": "a calculated one from the Alexandria database"}, "values": {"filled_shells": {"Rb 4p": {"electrons_per_atom": 6.0, "centre_eV": -10.91, "lower_mark_eV": -11.0, "upper_mark_eV": -10.8}, "Tl 6s": {"electrons_per_atom": 2.0, "centre_eV": -4.44, "lower_mark_eV": -5.6, "upper_mark_eV": -1.0}, "Tl 6p": {"electrons_per_atom": 1.0, "centre_eV": null, "lower_mark_eV": null, "upper_mark_eV": -1.7}, "Cu 3d": {"electrons_per_atom": 9.9, "centre_eV": -0.83, "lower_mark_eV": -2.5, "upper_mark_eV": -0.2}, "I 5p": {"electrons_per_atom": 5.5, "centre_eV": -2.33, "lower_mark_eV": -3.9, "upper_mark_eV": -0.5}}, "shares_within_0.3_eV_of_the_valence_band_top_percent": {"Cu 3d": 61, "I 5p": 35, "Tl 6s": 2, "the rest": 2}, "shares_within_0.3_eV_of_the_conduction_band_bottom_percent": {"Tl 6p": 72, "I 5p": 4, "Cu 3d": 1, "the rest": 23}, "shares_of_the_highest_filled_state_percent": {"Cu 3d": 52, "I 5p": 42, "Tl 6s": 3, "Tl 6p": 1, "the rest": 2}, "shares_of_the_lowest_empty_state_percent": {"Tl 6p": 79, "I 5p": 2, "Cu 3d": 1, "the rest": 18}}, "ground_state": {"method": "r²SCAN+rVV10", "program": "our DFT code", "energy_above_hull_meV_per_atom": 51, "magnetic_order": "none"}, "notes_on_the_results": {"notes": ["Part of Tl 6p lies far down, among the s bands, which pull its lower mark down to −12.6 eV, and can pull its centre too, which comes out at −4.25 eV, so neither is given as a value.", "The highest energy at which Rb 4p holds most of the states is −10.89 eV, with no empty range between that and the next filled states."]}, "run_times": {"this_property": ["Our DFT code, r²SCAN+rVV10 single point with density of states (12 atoms, 108 k-points, 845-point k-mesh for the density of states): 88 s on 16 vCPUs (Intel Xeon)."]}}